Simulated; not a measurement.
{"formula": "LaIrPF", "space_group": "P4/nmm", "property": "optical response and colour of a metal", "method": {"name": "r²SCAN", "program": "dft", "known_error": "In our tests on 21 metals, its reflectance near 633 nm missed the measured one by 4 percentage points in the median, but by 19 to 28 in copper, TiN and AuAl₂, and in an earlier test by 38 in VN."}, "notes": ["The spectrum is that of independent particles, without local fields or spin–orbit coupling. The free electrons' damping isn't calculated, but taken as 0.1 eV. The transitions between bands are smeared by 0.1 eV, and their lifetimes, which would smooth peaks and dips, are left out.", "A reflectance is a flat surface's at normal incidence, and the colour is that of its mirror reflection in daylight. They and ε are means over polarisations. The film is free-standing and has that mean ε, and the sunlight is AM1.5G. The sphere is far smaller than the wavelength, and a value for a range is a mean over photon energy.", "r²SCAN misplaces the f levels of La, so the transitions from or to them are unreliable."], "caution": "Some of these results are doubtful; see the notes after them.", "structure": {"origin_choice": 2, "cell": {"a": 3.949, "c": 8.708}, "sites": [["La", "2c", 0.25, 0.25, 0.3098], ["Ir", "2a", 0.75, 0.25, 0], ["P", "2c", 0.25, 0.25, 0.8458], ["F", "2b", 0.75, 0.25, 0.5]], "relaxed_in": "r²SCAN", "starting_structure": "a calculated one from the Alexandria database"}, "values": {"unscreened_plasma_energy_of_free_electrons_eV": null, "polarisation_of_plasmon_and_onset": "none, as they are those of the mean ε", "lowest_plasmon_eV": null, "interband_onset_eV": null, "reflectance_percent": {"450 nm": 42, "550 nm": 41, "633 nm": 43, "650 nm": 44}, "permittivity_at_633_nm": {"ε1": 11, "ε2": 13}, "interband_ε2": {"0.5 eV": 19, "0.75 eV": 15, "1 eV": 15, "1.25 eV": 8.5, "1.5 eV": 6.4, "2 eV": 12, "3 eV": 17, "5 eV": 7.0}, "colour_CIELAB": {"L*": 71, "a*": 0, "b*": -1, "C*": 1}, "sunlight_absorbed_by_an_opaque_piece_percent": 59, "daylight_through_a_10_nm_film_percent": 31, "width_of_hyperbolic_range_eV": 0.0, "absorption_of_a_small_sphere_in_water_um2_per_um3": {"400 to 700 nm": 11, "700 to 1350 nm": 3.9}, "mean_interband_ε2_from_800_to_2500_nm": 12}, "ground_state": {"method": "r²SCAN", "program": "dft", "energy_above_hull_meV_per_atom": 32, "magnetic_order": "none"}, "notes_on_the_results": {"notes": ["In this method it is a semimetal, whose few free carriers depend on how the Fermi level is smeared. Their plasma energy comes out about 0.7 eV (0.8 across c and 0.6 along c), which is too rough to count as a value, and the plasmon gets none either.", "Up to 8 eV, the mean ε₂ of the transitions between bands has local peaks of 17 at 3.0 eV and 7.6 at 5.2 eV. It is already over 1 at 0.3 eV, the lowest energy that is looked at, so no onset is given.", "At 633 nm, depending on the polarisation, it reflects 45% across c and 40% along c, a contrast of 6 points by the unrounded values.", "Between 0.5 and 5 eV, a small sphere of it in water absorbs with its most prominent peak at 4.33 eV, where its cross-section for each volume is 46 μm² per μm³ and ε is −0.17 + 6.7i for the polarisation that absorbs most. The sphere's plasmon needs ε₁ near −3.5 and a small ε₂.", "From 6.42 eV to 7.21 eV, ε₁ is negative for one polarisation and positive for another, and that is the widest of several such stretches. But to count as hyperbolic it has to be larger in size than ε₂ in both, and no such range is 0.05 eV wide. Within that stretch it comes nearest at 7.00 eV, where ε is 1.5 + 4.3i across c and −1.2 + 5.2i along c.", "The remaining notes are on the crystal's structure and ground state.", "The ground state's bands, in r²SCAN, touch or overlap only slightly, and that functional can close a real gap."]}, "run_times": {"this_property": ["r²SCAN single point with independent-particle optics (8 atoms, 432 k-points, 115 bands, k·p interpolation between the k-points): 56 s on 4 vCPUs (AMD EPYC)."]}}